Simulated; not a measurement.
{"formula": "Cs4SnS4", "space_group": "P4_2/nmc", "property": "relaxed structure and formation energy", "method": {"name": "r²SCAN+rVV10", "program": "dft"}, "notes": ["A learned potential took the relaxation's first steps, and DFT finished it. No distortion of lower symmetry was looked for, except any that an order of spins or orbitals brings, so the crystal may be unstable against one.", "The values with spin–orbit coupling rest on a further run, with no atom moved. All the others leave it out.", "The hull is built from a list of measured and predicted phases of these elements, in the same method. Most of those were relaxed by a learned potential and then loosely by DFT, which in a few left the potential's cell as it was.", "The formation energy is relative to bcc Cs, grey Sn and orthorhombic S₈.", "The gap in r²SCAN+rVV10 is typically 20 to 30% too narrow, by our tests."], "structure": {"origin_choice": 2, "cell": {"a": 9.628, "c": 7.36}, "sites": [["Cs", "8g", 0.25, 0.0299, 0.6022], ["Sn", "2a", 0.75, 0.25, 0.75], ["S", "8g", 0.25, 0.5434, 0.0671]], "relaxed_in": "r²SCAN+rVV10", "before_relaxation": {"source": "a calculated one from the Alexandria database", "space_group": "P4_2/nmc", "origin_choice": 2, "cell": {"a": 9.757, "c": 7.589}, "sites": [["Cs", "8g", 0.25, 0.0267, 0.6042], ["Sn", "2a", 0.75, 0.25, 0.75], ["S", "8g", 0.25, 0.5454, 0.067]]}}, "values": {"formation_energy_eV_per_atom": -1.276, "energy_above_hull_meV_per_atom": 14, "cohesive_energy_eV_per_atom": 3.37, "band_gap_eV": 2.86, "gap_is_direct": true, "least_direct_gap_eV": 2.86, "density_g_per_cm3": 3.79, "volume_Å3_per_atom": 37.9, "magnetic_order": "none", "formation_energy_with_spin_orbit_eV_per_atom": -1.275, "band_gap_with_spin_orbit_eV": 2.83, "least_direct_gap_with_spin_orbit_eV": 2.83, "dimensions_of_bonding": 3, "is_polar": false, "nearest_neighbours_Å": {"Sn–S": 2.4, "Cs–S": 3.49}, "neighbours": {"Cs": "6 S at 3.49 to 4.00 Å and 1 Sn at 3.74 Å", "Sn": "4 S at 2.40 Å [SnS₄ tetrahedron]", "S": "1 Sn at 2.40 Å and 6 Cs at 3.49 to 4.00 Å"}, "lowest_mixture_of_other_formulas": [{"formula": "Cs6Sn2S7", "space_group": "P2_12_12_1", "share_of_atoms": 0.833, "formation_energy_eV_per_atom": -1.245, "structure_is_by_analogy": true}, {"formula": "Cs2S", "space_group": "Pnma", "share_of_atoms": 0.167, "formation_energy_eV_per_atom": -1.279, "structure_is_from": "the Materials Project"}], "energy_above_that_mixture_meV_per_atom": -25}, "notes_on_the_results": {"notes": ["The crystal lies 14 meV per atom above another structure of this formula, one built by analogy with a form of Rb₄SnS₄, in space group P-43n. That structure has a formation energy of −1.290 eV per atom and 37.7 Å³ per atom, and is listed with 72 atoms in its primitive cell. On its own mesh of k-points, that structure's gap is 3.0 eV in r²SCAN+rVV10.", "The relaxed crystal is itself among the listed phases, one from Alexandria.", "No moments survive from a start with parallel spins.", "The band gap is direct, at Γ."], "on_the_method": {"known_error": "On compounds with a large volume per atom in our tests, it missed measured formation enthalpies by 0.06 eV per atom and volumes by 1.7% on average. Its competing phases and elements may have used any of our builds. Put on one zero, their energies agreed within 0.13 meV per atom in nine of ten, but about one magnetic run in fifty ended in another state."}}, "run_times": {"relaxation_and_ground_state": ["The learned potential PET-MAD, first guess at the structure, which DFT may not use (18 atoms): 11 s on 4 vCPUs (Intel Xeon).", "r²SCAN+rVV10 single point, 2 runs (18 atoms): 13 s (8 k-points) and 25 s (3×3×3 k-mesh, spin-polarised) on 4 vCPUs (Intel Xeon).", "r²SCAN+rVV10 relaxation, 2 runs (18 atoms): 11 s (54 k-points, 2 steps) and 14 s (3×3×3 k-mesh, 6 steps) on 16 vCPUs (Intel Xeon).", "r²SCAN+rVV10 single point with band energies, 2 runs (18 atoms, 3×3×3 k-mesh): 10 s (bands at 13 k-points) and 14 s (bands at 31 k-points) on 16 vCPUs (Intel Xeon).", "r²SCAN+rVV10+SOC single point with band energies (18 atoms, 8 k-points, bands at 9 k-points): 24 s on 16 vCPUs (Intel Xeon).", "Together these used 23 vCPU-minutes."]}}